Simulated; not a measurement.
{"formula": "TiRhPdAu", "space_group": "Pmmm", "property": "optical response and colour of a metal", "method": {"name": "r²SCAN", "program": "dft", "known_error": "In our tests on 21 metals, its reflectance near 633 nm missed the measured one by 4 percentage points in the median, but by 19 to 28 in copper, TiN and AuAl₂, and in an earlier test by 38 in VN."}, "notes": ["The spectrum is that of independent particles, without local fields or spin–orbit coupling. The free electrons' damping isn't calculated, but taken as 0.1 eV. The transitions between bands are smeared by 0.1 eV, and their lifetimes, which would smooth peaks and dips, are left out.", "A reflectance is a flat surface's at normal incidence, and the colour is that of its mirror reflection in daylight. They and ε are means over polarisations. The film is free-standing and has that mean ε, and the sunlight is AM1.5G. The sphere is far smaller than the wavelength, and a value for a range is a mean over photon energy.", "r²SCAN puts the filled d bands of Au too high, so any transitions from them begin too low, in a true metal by some tenths of an eV.", "The lowest plasmon is taken as the first energy at which ε₁ rises through zero with an ε₂ under 2, or under 5 if that zero is sharp. The strongest peak of energy loss can lie far higher. Over 8 eV ε₁ often grazes zero, so the plasmon can be many eV wide, and another zero could have counted. Its energy hasn't been tested against measurement."], "values": {"unscreened_plasma_energy_of_free_electrons_eV": 2.55, "least_unscreened_plasma_energy_over_polarisations_eV": 2.36, "polarisation_of_plasmon_and_onset": "along c", "lowest_plasmon_eV": 20.37, "interband_onset_eV": null, "reflectance_percent": {"450 nm": 64, "550 nm": 69, "633 nm": 66, "650 nm": 66}, "permittivity_at_633_nm": {"ε1": 9.1, "ε2": 52}, "interband_ε2": {"0.5 eV": 12, "0.75 eV": 18, "1 eV": 27, "1.25 eV": 40, "1.5 eV": 51, "2 eV": 51, "3 eV": 24, "5 eV": 5.7}, "colour_CIELAB": {"L*": 86, "a*": -3, "b*": 3, "C*": 4}, "sunlight_absorbed_by_an_opaque_piece_percent": 36, "daylight_through_a_10_nm_film_percent": 7, "width_of_hyperbolic_range_eV": 0.0, "absorption_of_a_small_sphere_in_water_um2_per_um3": {"400 to 700 nm": 7.8, "700 to 1350 nm": 1.7}, "mean_interband_ε2_from_800_to_2500_nm": 30}, "structure": {"cell": {"a": 3.756, "b": 3.906, "c": 4.109}, "sites": [["Ti", "1a", 0, 0, 0], ["Rh", "1f", 0.5, 0.5, 0], ["Pd", "1d", 0.5, 0, 0.5], ["Au", "1g", 0, 0.5, 0.5]], "relaxed_in": "r²SCAN", "starting_structure": "a calculated one from the Alexandria database"}, "ground_state": {"method": "r²SCAN", "program": "dft", "energy_above_hull_meV_per_atom": 9, "magnetic_order": "none"}, "notes_on_the_results": {"notes": ["The free electrons' plasma energy is 2.55 eV (2.4 along a, 2.5 along b and 2.8 along c). The plasmon is given for light polarised along c, where the crystal conducts best. That polarisation's ε₁ first rises through zero at 0.37 eV, but with an ε₂ of 23 that is too damped to count as a plasmon. The lowest zero that is sharp, or has little loss, is the plasmon at 20.37 eV.", "Up to 8 eV, the mean ε₂ of the transitions between bands has a local peak of 54 at 1.8 eV. For light polarised along c, the ε₂ of the transitions between bands is already over 1 at 0.3 eV, the lowest energy that is looked at, so no onset is given. A clear window, in which it stays under 1 just above the plasmon, is looked for only where the plasmon lies under 5 eV.", "At 633 nm, depending on the polarisation, it reflects 65% along a, 67% along b and 64% along c, a contrast of 3 points.", "The absorption of a small sphere of it in water has no strong, clear peak between 0.5 and 5 eV, but rises to 89 μm² per μm³ by 5 eV. The sphere's plasmon needs ε₁ near −3.5 and a small ε₂.", "From 2.06 eV to 2.20 eV, ε₁ is negative for one polarisation and positive for another. But to count as hyperbolic it has to be larger in size than ε₂ in both, and no such range is 0.05 eV wide. Within that stretch it comes nearest at 2.16 eV, where ε is 5.1 + 61i along a, −4.5 + 54i along b and −3.3 + 39i along c."]}, "run_times": {"this_property": ["r²SCAN single point with independent-particle optics (4 atoms, 1,008 k-points, 504-point k-mesh for the optics, 70 bands, k·p interpolation between the k-points): 73 s on 4 vCPUs (AMD EPYC)."]}}